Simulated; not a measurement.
{"material": "amorphous Ti₀.₈Sc₀.₂O₁.₉ on GaN", "family": "amorphous insulators on GaN and silicon carbide", "design": {"channel": "GaN", "host": "Ti", "guest": "Sc", "share": 0.2, "nitrogen": 0}, "what": "one cell of amorphous Ti₀.₈Sc₀.₂O₁.₉", "formula": "Sc8Ti32O76", "method": "Quenched from the melt with the learned potential PET-MAD, which also gave the vibrations, and relaxed with its cell in r²SCAN (our DFT code). The gap with vibrations is from one snapshot, so its difference from the gap at rest is noisy. A gap is at Γ. It passes over one filled level for every 20 anions, and up to as many empty ones that are spread over fewer than ten atoms. The number of empty levels that are passed over is 1 in r²SCAN, 1 in HSE06, and in dielectric-dependent PBE0 0 at rest and 4 in the snapshot. So those four gaps may not all end on the same level. With no empty level passed over in each, and the same filled ones, the gaps would be 3.40, 4.60, 4.99 and 4.34 eV. Our DFT code is version 0.2.0, and VASP is version 6.6.1, in our patched build r10. PET-MAD gives forces in two ways, as the gradient of its energy and by a quicker direct prediction, which needn't agree with it. This cell was quenched with the gradient, and the glasses in the method's own check against measurements with the direct forces. The optical permittivity is from r²SCAN in VASP.", "check_against_measurements": {"summary": "Barriers for holes were compared with 18 photoemission values from three groups, mostly of simple oxides on GaN. A change of insulator within one group's values was 0.63 eV off, against 1.03 eV for predicting no change, but among the metal oxides alone it was hardly better than predicting no change. Barriers for electrons failed the same check (1.6 eV off, no better than no change), and oxynitrides, the interface's own dipole and the other properties are unchecked.", "properties": {"barrier for holes": {"bar": "missed, with an error in a change of 0.63 eV, where 0.5 was allowed and predicting no change gives 1.03", "least_change_taken_as_resolved": "0.65 eV"}}, "failed": {"barrier for electrons": "an error in a change of 1.63 eV, against a bar of 0.50 and 1.60 for predicting no change"}}, "known_limit": "Against 12 measured cases on GaN and SiC, ten of this method's conduction edges were within about 0.8 eV, as often high as low. MgO's was about 3 eV too low, and that of an oxide of Al and Ti 1.5 eV too high. So a change in the barrier for electrons between insulators was no better than predicting none.", "caveats": ["By our own rule, a cell is partly crystallised if its cations' strongest Bragg peak is over half a perfect crystal's. Glassy ones have 0.15 to 0.4 of it, and some lie between.", "The hybrid's gaps of these glasses can miss those of real films by about 2 eV either way. Silica's is 9.9 eV against a measured 8.9 (Afanas'ev and Stesmans, 2000), and MgO's barriers on GaN are 2.3 eV for holes and 0.1 for electrons, against a measured 1.2 and 2.8 (Supardan and colleagues, 2019)."], "quench_ps": 14.7, "partly_crystallised": false, "density_g_cm3": 3.451, "optical_permittivity_zz": 4.725, "gap_ev": {"r2scan": 3.406, "hse06": 4.601, "dielectric_dependent_pbe0": 4.993, "dielectric_dependent_pbe0_with_vibrations": null}, "cations": {"Sc": {"anions_around": 6.0, "median_bond_angstrom": 2.141}, "Ti": {"anions_around": 5.344, "median_bond_angstrom": 1.911}}, "largest_force_left_ev_angstrom": 0.062, "structure_from_learned_potential": {"lattice_angstrom": [[11.436, 0.0, 0.0], [0.0, 11.436, 0.0], [0.0, 0.0, 11.436]], "sites_fractional": [["O", 0.207, 0.9821, 0.4372], ["O", 0.3711, 0.2142, 0.9173], ["O", 0.099, 0.6155, 0.7461], ["O", 0.5646, 0.2471, 0.5954], ["O", 0.5663, 0.2003, 0.3491], ["O", 0.6608, 0.9443, 0.1456], ["O", 0.8971, 0.5756, 0.6258], ["Ti", 0.0679, 0.5061, 0.6416], ["O", 0.7927, 0.0514, 0.3012], ["O", 0.6371, 0.1753, 0.7842], ["O", 0.4723, 0.7286, 0.9628], ["O", 0.6922, 0.8917, 0.4249], ["O", 0.8701, 0.3304, 0.1178], ["O", 0.6755, 0.6958, 0.0899], ["Ti", 0.6972, 0.7814, 0.7882], ["O", 0.6008, 0.4516, 0.337], ["Ti", 0.1505, 0.7164, 0.1689], ["Ti", 0.3679, 0.9428, 0.1576], ["O", 0.1379, 0.214, 0.8055], ["O", 0.5035, 0.7065, 0.502], ["O", 0.4806, 0.0299, 0.2501], ["Ti", 0.1196, 0.3726, 0.8917], ["Ti", 0.066, 0.2962, 0.4096], ["Ti", 0.6294, 0.334, 0.7518], ["Ti", 0.1217, 0.0285, 0.2621], ["O", 0.4522, 0.5752, 0.2437], ["Ti", 0.8945, 0.7363, 0.6301], ["O", 0.3167, 0.5964, 0.4212], ["O", 0.0806, 0.8208, 0.8634], ["Sc", 0.4058, 0.3787, 0.9318], ["Ti", 0.6106, 0.8884, 0.5566], ["Ti", 0.0914, 0.1125, 0.9825], ["O", 0.0838, 0.1704, 0.3165], ["O", 0.7143, 0.4204, 0.6486], ["O", 0.9686, 0.3786, 0.315], ["O", 0.22, 0.0378, 0.9334], ["Sc", 0.3625, 0.4055, 0.6424], ["O", 0.8065, 0.5412, 0.4178], ["O", 0.6608, 0.1884, 0.1276], ["O", 0.1155, 0.1846, 0.5511], ["Ti", 0.1743, 0.8492, 0.7248], ["O", 0.2213, 0.8699, 0.1895], ["Sc", 0.9325, 0.6455, 0.3544], ["O", 0.3362, 0.1796, 0.4277], ["O", 0.7552, 0.3257, 0.4372], ["Sc", 0.7907, 0.4251, 0.274], ["O", 0.6835, 0.3787, 0.9028], ["O", 0.0098, 0.3917, 0.7656], ["O", 0.468, 0.4324, 0.5], ["Ti", 0.4539, 0.8688, 0.8572], ["Ti", 0.2507, 0.0935, 0.5419], ["Ti", 0.8281, 0.4416, 0.5408], ["Sc", 0.1038, 0.839, 0.4663], ["O", 0.8946, 0.1715, 0.6964], ["O", 0.063, 0.567, 0.4801], ["O", 0.0558, 0.042, 0.1195], ["O", 0.909, 0.7832, 0.4679], ["Ti", 0.5901, 0.8345, 0.0653], ["O", 0.6629, 0.0146, 0.6392], ["O", 0.0996, 0.2785, 0.0265], ["Ti", 0.7864, 0.1025, 0.793], ["Ti", 0.3982, 0.1719, 0.286], ["O", 0.2617, 0.4298, 0.866], ["O", 0.3243, 0.7988, 0.7872], ["O", 0.4695, 0.9871, 0.5512], ["O", 0.8886, 0.5621, 0.2002], ["Ti", 0.1789, 0.5395, 0.3712], ["Sc", 0.0114, 0.6462, 0.8974], ["O", 0.0557, 0.493, 0.9778], ["O", 0.3769, 0.581, 0.6721], ["O", 0.1953, 0.3803, 0.3824], ["O", 0.9815, 0.0458, 0.8891], ["O", 0.4243, 0.3123, 0.1958], ["Ti", 0.9326, 0.8936, 0.8861], ["O", 0.0061, 0.9431, 0.346], ["Sc", 0.6749, 0.5499, 0.9718], ["O", 0.1081, 0.7178, 0.3308], ["Ti", 0.0309, 0.2477, 0.6815], ["O", 0.8611, 0.8429, 0.0146], ["O", 0.7375, 0.7828, 0.6258], ["Ti", 0.8479, 0.7019, 0.0992], ["O", 0.6745, 0.4277, 0.1259], ["O", 0.2808, 0.0864, 0.2066], ["O", 0.0321, 0.8366, 0.6356], ["O", 0.9709, 0.3561, 0.5518], ["O", 0.8016, 0.9443, 0.7991], ["Ti", 0.5953, 0.3163, 0.4515], ["O", 0.1422, 0.54, 0.2136], ["O", 0.3509, 0.1837, 0.6631], ["Ti", 0.3018, 0.1199, 0.8179], ["O", 0.6622, 0.6398, 0.8257], ["Ti", 0.6505, 0.0775, 0.2381], ["O", 0.4601, 0.7986, 0.1761], ["O", 0.4314, 0.944, 0.0141], ["O", 0.62, 0.8744, 0.906], ["O", 0.8776, 0.7455, 0.7966], ["O", 0.8462, 0.5986, 0.9758], ["Ti", 0.3909, 0.7243, 0.6359], ["Ti", 0.5167, 0.0966, 0.6564], ["Ti", 0.4182, 0.6566, 0.0924], ["Ti", 0.4719, 0.5746, 0.4146], ["O", 0.4848, 0.5046, 0.0363], ["Sc", 0.0223, 0.4202, 0.1377], ["O", 0.2436, 0.7799, 0.5834], ["O", 0.2129, 0.9999, 0.6877], ["O", 0.4837, 0.3893, 0.7756], ["O", 0.0264, 0.7135, 0.078], ["O", 0.5331, 0.8101, 0.712], ["O", 0.4401, 0.022, 0.7912], ["Ti", 0.8422, 0.9031, 0.3504], ["Ti", 0.5238, 0.4354, 0.1914], ["O", 0.8071, 0.1762, 0.9315], ["O", 0.1924, 0.4123, 0.6228], ["Ti", 0.7486, 0.2827, 0.0331], ["O", 0.8471, 0.78, 0.2527], ["O", 0.2676, 0.6636, 0.0706]]}, "structure_after_r2scan": {"lattice_angstrom": [[11.481, -0.075, 0.061], [-0.075, 11.294, 0.011], [0.061, 0.011, 11.533]], "sites_fractional": [["O", 0.2036, 0.985, 0.4289], ["O", 0.3786, 0.2107, 0.9183], ["O", 0.1017, 0.6241, 0.7493], ["O", 0.5591, 0.2419, 0.595], ["O", 0.5669, 0.199, 0.3476], ["O", 0.6608, 0.9439, 0.1436], ["O", 0.9037, 0.5723, 0.6313], ["Ti", 0.0729, 0.511, 0.647], ["O", 0.7826, 0.047, 0.3125], ["O", 0.6692, 0.169, 0.7699], ["O", 0.4697, 0.7282, 0.9623], ["O", 0.6923, 0.8571, 0.4107], ["O", 0.8673, 0.3307, 0.1343], ["O", 0.6737, 0.6959, 0.0901], ["Ti", 0.6939, 0.7832, 0.7865], ["O", 0.6023, 0.4519, 0.3387], ["Ti", 0.1474, 0.7184, 0.1665], ["Ti", 0.3661, 0.9446, 0.153], ["O", 0.1429, 0.2178, 0.812], ["O", 0.5042, 0.7096, 0.5053], ["O", 0.4783, 0.0287, 0.2483], ["Ti", 0.1244, 0.377, 0.8971], ["Ti", 0.0698, 0.2977, 0.4122], ["Ti", 0.633, 0.3251, 0.7535], ["Ti", 0.1221, 0.0322, 0.2606], ["O", 0.4554, 0.577, 0.2458], ["Ti", 0.8988, 0.7332, 0.6298], ["O", 0.3204, 0.602, 0.4199], ["O", 0.0725, 0.8253, 0.8628], ["Sc", 0.42, 0.3771, 0.9279], ["Ti", 0.6162, 0.8407, 0.5405], ["Ti", 0.0866, 0.1157, 0.984], ["O", 0.0857, 0.1771, 0.3112], ["O", 0.7232, 0.4146, 0.6586], ["O", 0.9718, 0.3868, 0.3227], ["O", 0.2137, 0.0415, 0.9361], ["Sc", 0.3623, 0.3871, 0.6396], ["O", 0.8127, 0.5408, 0.424], ["O", 0.6633, 0.184, 0.1258], ["O", 0.1233, 0.1897, 0.5467], ["Ti", 0.1717, 0.8483, 0.7258], ["O", 0.2194, 0.873, 0.186], ["Sc", 0.9362, 0.6441, 0.3519], ["O", 0.3349, 0.1911, 0.4224], ["O", 0.7532, 0.3241, 0.4435], ["Sc", 0.7917, 0.4241, 0.2794], ["O", 0.6594, 0.3736, 0.9118], ["O", 0.0175, 0.3985, 0.7707], ["O", 0.4667, 0.4306, 0.4983], ["Ti", 0.4521, 0.8666, 0.856], ["Ti", 0.2655, 0.0869, 0.5354], ["Ti", 0.833, 0.4365, 0.5443], ["Sc", 0.103, 0.8406, 0.4665], ["O", 0.9187, 0.1732, 0.6932], ["O", 0.0713, 0.577, 0.4871], ["O", 0.0537, 0.0425, 0.12], ["O", 0.9098, 0.7818, 0.4667], ["Ti", 0.5901, 0.8353, 0.0614], ["O", 0.6255, 0.9904, 0.6008], ["O", 0.0974, 0.28, 0.0309], ["Ti", 0.8208, 0.1159, 0.8032], ["Ti", 0.3981, 0.174, 0.2833], ["O", 0.2693, 0.4307, 0.8808], ["O", 0.3194, 0.7964, 0.789], ["O", 0.4104, 0.0098, 0.5492], ["O", 0.8846, 0.5633, 0.2014], ["Ti", 0.1795, 0.5464, 0.3729], ["Sc", 0.0076, 0.6452, 0.8998], ["O", 0.0576, 0.4966, 0.9832], ["O", 0.37, 0.5738, 0.668], ["O", 0.1979, 0.3872, 0.3878], ["O", 0.9696, 0.0512, 0.8918], ["O", 0.4276, 0.3128, 0.1939], ["Ti", 0.9249, 0.8936, 0.8801], ["O", 0.0051, 0.9467, 0.3461], ["Sc", 0.6709, 0.5493, 0.9728], ["O", 0.1089, 0.7226, 0.3295], ["Ti", 0.0551, 0.2552, 0.6783], ["O", 0.8545, 0.8396, 0.0074], ["O", 0.7368, 0.7707, 0.6223], ["Ti", 0.8455, 0.7003, 0.0997], ["O", 0.6776, 0.4324, 0.1289], ["O", 0.2816, 0.0896, 0.2036], ["O", 0.0308, 0.8353, 0.634], ["O", 0.9761, 0.36, 0.5537], ["O", 0.8006, 0.9532, 0.7892], ["Ti", 0.5933, 0.3132, 0.4529], ["O", 0.1362, 0.5435, 0.2177], ["O", 0.3414, 0.1955, 0.6699], ["Ti", 0.3012, 0.123, 0.8195], ["O", 0.6598, 0.6407, 0.8279], ["Ti", 0.6477, 0.0745, 0.2392], ["O", 0.4592, 0.8003, 0.1724], ["O", 0.4292, 0.9456, 0.0096], ["O", 0.619, 0.876, 0.9029], ["O", 0.8714, 0.7463, 0.7927], ["O", 0.8438, 0.5945, 0.9765], ["Ti", 0.3832, 0.7205, 0.6422], ["Ti", 0.5067, 0.0854, 0.6452], ["Ti", 0.4165, 0.6563, 0.0935], ["Ti", 0.4719, 0.5724, 0.4141], ["O", 0.487, 0.5065, 0.0402], ["Sc", 0.0217, 0.4186, 0.141], ["O", 0.2421, 0.78, 0.5844], ["O", 0.2074, 0.999, 0.6905], ["O", 0.4843, 0.3825, 0.7674], ["O", 0.0237, 0.7155, 0.0762], ["O", 0.5279, 0.802, 0.7143], ["O", 0.4378, 0.0204, 0.7865], ["Ti", 0.8459, 0.9001, 0.3502], ["Ti", 0.5274, 0.4375, 0.1931], ["O", 0.8282, 0.212, 0.9316], ["O", 0.1897, 0.4038, 0.6328], ["Ti", 0.7483, 0.2891, 0.0404], ["O", 0.8566, 0.7822, 0.2479], ["O", 0.2663, 0.6619, 0.0741]]}, "notes_on_the_results": {"why_null": "Values of dielectric_dependent_pbe0_with_vibrations that aren't known to be sound are left out."}, "run_times": ["r²SCAN and HSE06 on the channel's crystal in our DFT code (4 atoms): 11 s on 16 vCPUs (Intel Xeon).", "melt and quench of the insulator on the channel with PET-MAD, 10 runs (293 atoms): 1,349 to 1,757 s each on 16 vCPUs (AMD EPYC, Intel Xeon).", "r²SCAN relaxation of the stack in our DFT code, 10 runs (383 atoms): 433 to 1,318 s each on 16 vCPUs (Intel Xeon).", "melt, quench and vibrations of the glass with PET-MAD, on its energy's gradient, 6 runs (116 atoms): 4,211 to 4,891 s each on 4 vCPUs (AMD EPYC).", "r²SCAN relaxation of the glass in our DFT code, 6 runs (116 atoms): 177 to 601 s each on 16 vCPUs (AMD EPYC, Intel Xeon).", "levels of the glass in our DFT code, once with HSE06 and twice with dielectric-dependent PBE0, 6 runs (116 atoms): 321 to 1,067 s each on 16 vCPUs (AMD EPYC, Intel Xeon)."]}